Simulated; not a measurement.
{"formula": "Na2ThTeO6", "space_group": "R-3", "property": "spin–orbit splittings at the band edges", "method": {"name": "r²SCAN with spin–orbit coupling", "program": "dft", "known_error": "In our tests on 11 semiconductors with no atom heavier than tellurium, r²SCAN's split-off energies were typically 5% under the measured ones (in Carrier and Wei, arXiv:cond-mat/0403409), while its gaps are usually too narrow, and its spin splittings have had only one test against measurement (Sakano et al., arXiv:1205.3005)."}, "notes": ["The bands, and so the gap, were made self-consistent with spin–orbit coupling, with no atom moved.", "The crystal has an inversion, which with time reversal keeps every level twofold, so no band's spins are split.", "Coordinates of k are in the reciprocal axes of the conventional cell.", "The remaining notes are on the crystal's structure and ground state.", "The gap in r²SCAN is typically 20 to 30% too narrow, by our tests."], "structure": {"cell": {"a": 5.78, "c": 14.166}, "sites": [["Na", "6c", 0, 0, 0.2641], ["Th", "3a", 0, 0, 0], ["Te", "3b", 0, 0, 0.5], ["O", "18f", 0.0373, 0.4276, 0.2456]], "relaxed_in": "r²SCAN", "starting_structure": "a calculated one from the Alexandria database"}, "values": {"r²SCAN_gap_without_the_coupling_eV": 4.07, "r²SCAN_gap_with_the_coupling_eV": 4.01, "valence_top_at": "zone-boundary point k = (0.5, 0, 0.5)", "conduction_bottom_at": "zone-boundary point k = (0, 0.5, 1)", "valence_spin_splitting_meV": 0, "valence_spin_splitting_coefficient_α_eV_Å": 0, "conduction_spin_splitting_meV": 0, "conduction_spin_splitting_coefficient_α_eV_Å": 0}, "ground_state": {"method": "r²SCAN", "program": "dft", "energy_above_hull_meV_per_atom": 40, "magnetic_order": "none"}, "notes_on_the_results": {"notes": ["Without the coupling, neither edge is a threefold level that lies clear of the other bands, so no split-off energy is given."]}, "run_times": {"this_property": ["r²SCAN+SOC single point with band energies (10 atoms, 4×4×4 k-mesh, with a search for the band edges over many further k-points): 9 s on 16 vCPUs (Intel Xeon)."]}}